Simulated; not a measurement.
{"material": "amorphous Si₆₈B₃₂ oxide", "family": "silicate glasses and oxynitrides", "design": {"base": "Si", "second": "B", "second_percent": 32, "third": null, "third_percent": 0, "fourth": null, "fourth_percent": 0, "nitrogen": 0}, "nominal_atomic_percent": {"B": 11.27, "O": 64.79, "Si": 23.94}, "method": "One cell of this glass, which learned potentials quenched from the melt and DFT then relaxed. One cell's values scatter about the glass's. Springs kept the hot anions from pairing. So fast a quench leaves more disorder than a real glass has, and the composition may really crystallise or unmix. VASP then calculated the cells in r²SCAN+rVV10 at one k-point, without spin. A cell counts as relaxed if no force is over 0.15 eV/Å. A learned potential proposes how the ions follow a strain or a field, and directions in which it slides are pinned. That can leave one cell's modulus a fifth too high. The moduli are Voigt's averages, an upper bound. Neighbours are counted within 1.32 times the cation's usual distance to its three nearest anions, and their means are over the cations. The mean bond length averages each kind of bond's median. The formation energy is from the elements' crystals and molecules, whose runs had their own cutoff and k-meshes, with no correction. The electrons' responses are plain r²SCAN's. The spectrum is of independent electrons on a finer mesh, with the empty bands raised by HSE06's shift. Tauc's line is fitted where α is 30,000 to 200,000 per cm, and no gap is given where it ends well below the cells' lowest transitions. The index is at 633 nm, from ε∞ in a finite field, with that spectrum's dispersion.", "check_against_measurements": {"summary": "Against measurements on dense films and bulk glasses of oxides and oxynitrides, this method's mean error, and its root-mean-square error in a change, were: density 1% low and 5% (45 cases); Young's modulus 18% low and 21% (29 cases); index 1% high and 3% (34 cases); dielectric constant κ 3% low and 37% (76 cases); Tauc gap 13% low and 23% (31 cases, and 1 with no value). Over amorphous materials of all sorts, they were 1% high and 2% for 50 bond lengths, and 1% high and 13% for 53 coordination numbers. No formation energy or thermal conductivity was compared.", "properties": {"density": {"bar": "met", "least_change_taken_as_resolved": "12%"}, "Young's modulus": {"bar": "missed, with an error in a change of 21% (23% among films), against a bar of 11% and 64% for predicting no change", "least_change_taken_as_resolved": "26%"}, "refractive index": {"bar": "missed, with an error in a change of 4.1% among films, against a bar of 3.5% and 19% for predicting no change", "least_change_taken_as_resolved": "7%"}, "dielectric constant κ": {"bar": "missed, with an error in a change of 37% (45% among films), against a bar of 15% and 90% for predicting no change", "least_change_taken_as_resolved": "45%"}, "Tauc gap": {"bar": "missed, with an error in a change of 23%, against a bar of 9% and 39% for predicting no change", "least_change_taken_as_resolved": "26%"}, "mean bond length": {"bar": "missed, with an error in a change of 2.7% among films, against a bar of 2% and 22% for predicting no change", "least_change_taken_as_resolved": "4%"}, "mean coordination number": {"bar": "missed, with an error in a change of 13% (15% among films), against a bar of 10% and 69% for predicting no change", "least_change_taken_as_resolved": "17%"}}}, "atoms_in_the_cell": {"B": 12, "O": 66, "Si": 24}, "density_g_per_cm3": 2.007, "youngs_modulus_gpa": 43.679, "mean_coordination": 3.667, "mean_bond_length_angstrom": 1.553, "formation_energy_ev_per_atom": -2.797, "static_dielectric_constant": 3.402, "refractive_index": 1.439, "tauc_gap_ev": 8.137, "bulk_modulus_gpa": 24.806, "shear_modulus_gpa": 18.101, "electronic_dielectric_constant": 2.051, "hse06_gap_between_levels_at_gamma_ev": 7.37, "failures": [], "structure_from_the_learned_potential": {"cubic_cell_side_angstrom": 11.545, "positions_angstrom": {"B": [[0.794, 6.936, 10.595], [6.658, 5.994, 6.272], [8.606, 7.622, 6.082], [4.051, 3.363, 5.177], [9.056, 4.72, 9.5], [2.266, 4.25, 4.033], [6.796, 4.602, 8.326], [8.822, 4.208, 0.225], [4.91, 5.767, 4.523], [4.66, 3.744, 9.313], [1.27, 6.444, 4.763], [11.1, 2.716, 6.583]], "O": [[6.365, 2.65, 0.693], [10.982, 3.549, 3.091], [2.111, 7.527, 4.931], [1.987, 3.76, 0.169], [1.344, 3.766, 9.147], [3.81, 4.549, 9.998], [1.781, 6.061, 10.297], [7.846, 6.586, 6.491], [7.306, 1.1, 10.186], [0.792, 8.14, 9.942], [8.885, 4.558, 1.539], [1.638, 1.952, 2.129], [6.004, 4.042, 9.274], [11.382, 1.093, 0.518], [11.397, 6.58, 11.533], [8.716, 5.129, 10.779], [2.814, 3.128, 4.651], [5.547, 0.665, 7.677], [11.092, 2.13, 7.849], [9.304, 8.12, 0.175], [4.137, 6.496, 3.639], [2.908, 0.801, 7.4], [11.427, 4.064, 6.775], [9.807, 0.516, 9.921], [10.408, 10.58, 5.959], [8.025, 0.729, 1.145], [2.276, 4.398, 2.681], [1.821, 5.205, 4.87], [8.16, 4.645, 8.484], [8.887, 2.596, 3.58], [5.811, 1.95, 3.321], [6.206, 5.065, 7.173], [9.168, 7.728, 4.834], [5.895, 6.415, 5.217], [7.053, 11.153, 3.348], [10.83, 2.075, 5.433], [8.846, 2.884, 11.401], [7.381, 9.749, 1.124], [1.367, 10.926, 1.955], [0.061, 8.599, 6.41], [4.777, 4.427, 4.7], [8.915, 8.535, 7.048], [3.983, 2.653, 1.519], [1.759, 10.088, 8.352], [9.891, 10.53, 0.491], [10.072, 7.039, 2.375], [4.157, 2.623, 8.736], [1.538, 10.79, 5.775], [9.176, 5.269, 4.012], [0.499, 10.706, 10.51], [0.289, 9.491, 3.832], [10.665, 9.679, 8.602], [4.565, 2.557, 6.145], [7.109, 0.951, 5.594], [11.504, 6.573, 4.483], [2.595, 8.648, 2.693], [3.799, 9.971, 6.777], [10.376, 4.428, 9.286], [0.265, 8.657, 1.361], [8.097, 10.067, 10.18], [4.84, 11.465, 4.748], [11.037, 0.845, 3.149], [5.489, 0.283, 1.364], [8.046, 11.445, 7.921], [4.487, 8.868, 4.559], [6.341, 10.075, 6.302]], "Si": [[5.36, 1.894, 1.738], [3.353, 7.899, 3.94], [10.29, 9.359, 7.07], [8.639, 9.582, 0.09], [0.579, 9.613, 9.334], [2.47, 10.816, 7.108], [11.474, 3.657, 8.396], [8.316, 11.545, 9.514], [10.777, 11.508, 11.098], [10.473, 2.166, 3.873], [4.285, 1.653, 7.461], [2.215, 4.511, 10.303], [10.628, 7.612, 0.981], [0.578, 0.79, 1.929], [4.866, 10.051, 5.577], [6.967, 11.184, 1.741], [6.803, 0.001, 6.892], [10.0, 6.67, 3.938], [2.47, 3.205, 1.6], [0.26, 9.885, 5.38], [6.217, 0.675, 4.26], [1.16, 9.408, 2.465], [7.626, 1.855, 0.046], [9.403, 4.053, 2.978]]}}, "structure_relaxed_by_dft": {"cubic_cell_side_angstrom": 11.545, "positions_angstrom": {"B": [[0.796, 6.944, 10.584], [6.629, 6.011, 6.304], [8.588, 7.64, 6.059], [4.03, 3.35, 5.18], [9.089, 4.742, 9.522], [2.239, 4.245, 4.047], [6.812, 4.622, 8.367], [8.85, 4.19, 0.236], [4.883, 5.761, 4.535], [4.686, 3.74, 9.332], [1.262, 6.454, 4.772], [11.129, 2.688, 6.598]], "O": [[6.36, 2.655, 0.68], [11.014, 3.515, 3.124], [2.11, 7.537, 4.936], [1.991, 3.784, 0.166], [1.375, 3.78, 9.138], [3.829, 4.555, 10.0], [1.797, 6.081, 10.283], [7.818, 6.617, 6.488], [7.284, 1.079, 10.177], [0.773, 8.151, 9.937], [8.921, 4.492, 1.561], [1.654, 1.947, 2.101], [6.034, 4.03, 9.309], [11.357, 1.098, 0.529], [11.398, 6.575, 11.519], [8.777, 5.141, 10.813], [2.787, 3.119, 4.66], [5.549, 0.656, 7.667], [11.124, 2.122, 7.883], [9.295, 8.114, 0.176], [4.119, 6.489, 3.638], [2.91, 0.801, 7.421], [11.452, 4.045, 6.774], [9.792, 0.516, 9.917], [10.408, 10.611, 5.938], [8.013, 0.732, 1.138], [2.251, 4.401, 2.692], [1.803, 5.21, 4.88], [8.174, 4.691, 8.519], [8.915, 2.553, 3.61], [5.813, 1.958, 3.318], [6.197, 5.09, 7.225], [9.15, 7.714, 4.809], [5.844, 6.416, 5.256], [7.038, 11.147, 3.339], [10.865, 2.036, 5.456], [8.826, 2.88, 11.361], [7.364, 9.753, 1.109], [1.38, 10.917, 1.915], [0.047, 8.617, 6.387], [4.756, 4.417, 4.704], [8.897, 8.579, 7.006], [3.988, 2.695, 1.526], [1.75, 10.09, 8.345], [9.875, 10.529, 0.489], [10.072, 6.998, 2.362], [4.182, 2.622, 8.748], [1.54, 10.804, 5.77], [9.202, 5.236, 4.032], [0.486, 10.716, 10.504], [0.3, 9.509, 3.817], [10.654, 9.685, 8.584], [4.551, 2.547, 6.147], [7.113, 0.945, 5.584], [11.496, 6.594, 4.49], [2.584, 8.63, 2.675], [3.794, 9.973, 6.769], [10.403, 4.438, 9.279], [0.246, 8.649, 1.357], [8.099, 10.053, 10.164], [4.833, 11.475, 4.746], [11.081, 0.816, 3.165], [5.473, 0.3, 1.36], [8.047, 11.438, 7.91], [4.473, 8.878, 4.543], [6.337, 10.07, 6.289]], "Si": [[5.354, 1.914, 1.735], [3.346, 7.897, 3.929], [10.279, 9.387, 7.047], [8.627, 9.575, 0.085], [0.566, 9.621, 9.327], [2.467, 10.821, 7.107], [11.5, 3.662, 8.399], [8.306, 11.535, 9.506], [10.761, 11.512, 11.098], [10.503, 2.126, 3.898], [4.288, 1.653, 7.47], [2.233, 4.531, 10.3], [10.62, 7.593, 0.974], [0.593, 0.784, 1.918], [4.859, 10.053, 5.566], [6.95, 11.186, 1.73], [6.803, 11.541, 6.882], [9.997, 6.654, 3.932], [2.466, 3.224, 1.599], [0.259, 9.908, 5.362], [6.215, 0.678, 4.252], [1.158, 9.406, 2.442], [7.612, 1.85, 0.029], [9.432, 4.013, 3.007]]}}, "run_times": ["melt and quench on the learned potential PET-MAD-S 1.6, 6 runs (97 to 102 atoms): 2,838 to 7,536 s each on 4 vCPUs (AMD EPYC, Intel Xeon).", "r²SCAN+rVV10 relaxation in VASP, 6 runs (97 to 102 atoms): 224 to 1,117 s each on 16 vCPUs (AMD EPYC, Intel Xeon).", "r²SCAN response to a field in VASP, 4 runs (97 to 102 atoms): 716 to 1,279 s each on 16 vCPUs (AMD EPYC, Intel Xeon).", "r²SCAN+rVV10 force constants in VASP, 4 runs (97 to 102 atoms): 377 to 779 s each on 16 vCPUs (AMD EPYC, Intel Xeon).", "r²SCAN+rVV10 elastic constants in VASP, 6 runs (97 to 102 atoms): 709 to 1,104 s each on 16 vCPUs (AMD EPYC, Intel Xeon).", "HSE06 levels in VASP, 4 runs (97 to 102 atoms): 144 to 156 s each on 16 vCPUs (AMD EPYC, Intel Xeon).", "r²SCAN optical spectrum in VASP, 4 runs (97 to 102 atoms): 311 to 654 s each on 16 vCPUs (AMD EPYC, Intel Xeon).", "r²SCAN response to a field in VASP (again, by damped steps, as the Born charges had missed their sum rule) (102 atoms): 1,024 s on 16 vCPUs (Intel Xeon)."]}